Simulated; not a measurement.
{"formula": "Ti4GaSb", "space_group": "P4/mcc", "property": "relaxed structure and formation energy", "method": {"name": "r²SCAN", "program": "dft", "known_error": "On alloys and other crystals with few anions or none in our tests, it missed measured formation enthalpies by 0.05 eV per atom and volumes by 1.5% on average. Its competing phases and elements may have used any of our builds. Put on one zero, their energies agreed within 0.13 meV per atom in nine of ten, but about one magnetic run in fifty ended in another state."}, "notes": ["The values with spin–orbit coupling rest on a further run, with no atom moved and the spins started along c. All the others leave it out.", "The hull is built from a list of measured and predicted phases of these elements, in the same method. Most of those were relaxed by a learned potential and then loosely by DFT, which in a few left the potential's cell as it was.", "In our tests the cohesive energies of 22 transition metals missed by 0.4 eV per atom on average, and a compound carries its elements' errors in proportion.", "The states at the Fermi level are averaged over about 0.1 eV.", "The formation energy is relative to ω-Ti (lower in r²SCAN than its usual form), α-Ga and rhombohedral Sb.", "Our list of phases has no other structure of this formula, so none was compared."], "caution": "Some of these results are doubtful; see the notes after them.", "values": {"formation_energy_eV_per_atom": -0.334, "energy_above_hull_meV_per_atom": 192, "cohesive_energy_eV_per_atom": 4.35, "band_gap_eV": 0.0, "states_at_fermi_level_per_eV_per_atom": 0.55, "unenhanced_sommerfeld_coefficient_mJ_per_K2_per_mol_of_atoms": 1.3, "density_g_per_cm3": 5.91, "volume_Å3_per_atom": 17.93, "magnetic_order": "antiferromagnetic", "kind_of_order_is_decided_in_this_method": true, "net_moment_μB_per_formula_unit": 0.0, "formation_energy_with_spin_orbit_eV_per_atom": -0.334, "band_gap_with_spin_orbit_eV": 0.0, "states_at_fermi_level_with_spin_orbit_per_eV_per_atom": 0.55, "dimensions_of_bonding": 3, "is_polar": false, "nearest_neighbours_Å": {"Ti–Ti": 2.65, "Ti–Ga": 2.69, "Sb–Sb": 2.72}, "neighbours": {"Ti": "11 Ti (1 at 2.65 and 10 at 3.24 to 3.50 Å), 2 Ga at 2.69 Å and 2 Sb at 2.82 Å", "Ga": "8 Ti at 2.69 Å and 2 Ga at 2.72 Å", "Sb": "2 Sb at 2.72 Å and 8 Ti at 2.82 Å"}, "lowest_mixture_of_other_formulas": [{"formula": "Ti5GaSb2", "space_group": "I4/mcm", "share_of_atoms": 0.667, "formation_energy_eV_per_atom": -0.617, "structure_is_from": "OQMD"}, {"formula": "Ti3Ga", "space_group": "P6_3/mmc", "share_of_atoms": 0.333, "formation_energy_eV_per_atom": -0.346, "structure_is_from": "the Materials Project"}], "energy_above_that_mixture_meV_per_atom": 192}, "structure": {"cell": {"a": 6.286, "c": 5.444}, "sites": [["Ti", "8m", 0.1396, 0.3417, 0], ["Ga", "2a", 0, 0, 0.25], ["Sb", "2c", 0.5, 0.5, 0.25]], "relaxed_in": "r²SCAN", "before_relaxation": {"source": "a guess, made by putting other elements into a structure that a learned potential had relaxed, and scaling its cell", "space_group": "P4/mcc", "cell": {"a": 6.382, "c": 5.17}, "sites": [["Ti", "8m", 0.1641, 0.3497, 0], ["Ga", "2a", 0, 0, 0.25], ["Sb", "2c", 0.5, 0.5, 0.25]]}}, "notes_on_the_results": {"notes": ["DFT reaches this structure both by itself and after a learned potential has taken the relaxation's first steps. No distortion of lower symmetry was looked for, except any that an order of spins or orbitals brings, so the crystal may be unstable against one.", "Only some starts reach its moments, and DFT often gives such a metal moments that the real one lacks, so this one's may not be real."]}, "run_times": {"relaxation_and_ground_state": ["The learned potential PET-MAD, first guess at the structure, which DFT may not use (12 atoms): 15 s on 4 vCPUs (AMD EPYC).", "r²SCAN single point, 20 runs (12 atoms): from 8 s (144 k-points, light settings) to 77 s (144 k-points, spin-polarised, light settings) on 4 vCPUs (AMD EPYC), summing to 8.9 min.", "r²SCAN single point, 28 runs (spin-polarised): from 9 s to 24 s (both of those: 24 atoms, 72 k-points, light settings) on 16 vCPUs, summing to 7.5 min.", "r²SCAN relaxation, 5 runs (12 atoms): from 9 s (384 k-points, 3 steps) to 20 s (180 k-points, spin-polarised, 6 steps) on 16 vCPUs (AMD EPYC), summing to 71 s.", "r²SCAN relaxation (12 atoms, 72 k-points, 4 steps): 10 s on 4 vCPUs (AMD EPYC).", "r²SCAN single point with band energies (12 atoms, 384 k-points, bands at 201 k-points, spin-polarised): 32 s on 16 vCPUs (AMD EPYC).", "r²SCAN single point with density of states (12 atoms, 108 k-points, 864-point k-mesh for the density of states, spin-polarised): 16 s on 16 vCPUs (AMD EPYC).", "r²SCAN+SOC single point with density of states (12 atoms, 108 k-points, 864-point k-mesh for the density of states): 43 s on 16 vCPUs (Intel Xeon).", "Together these used 3.3 vCPU-hours."]}}